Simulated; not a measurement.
{"material": "amorphous Sr₀.₉Si₀.₁O₁.₁ on GaN", "family": "amorphous insulators on GaN and silicon carbide", "design": {"channel": "GaN", "host": "Sr", "guest": "Si", "share": 0.1, "nitrogen": 0}, "what": "one cell of amorphous Sr₀.₉Si₀.₁O₁.₁", "formula": "Sr44O54Si5", "method": "Quenched from the melt with the learned potential PET-MAD, which also gave the vibrations, and relaxed with its cell in r²SCAN (our DFT code). The gap with vibrations is from one snapshot, so its difference from the gap at rest is noisy. A gap is at Γ. It passes over one filled level for every 20 anions, and up to as many empty ones that are spread over fewer than ten atoms. Our DFT code is version 0.2.0, and VASP is version 6.6.1, in our patched build r10. PET-MAD gives forces in two ways, as the gradient of its energy and by a quicker direct prediction, which needn't agree with it. This cell was quenched with the gradient, and the glasses in the method's own check against measurements with the direct forces. The optical permittivity is from r²SCAN in VASP.", "check_against_measurements": {"summary": "Barriers for holes were compared with 18 photoemission values from three groups, mostly of simple oxides on GaN. A change of insulator within one group's values was 0.63 eV off, against 1.03 eV for predicting no change, but among the metal oxides alone it was hardly better than predicting no change. Barriers for electrons failed the same check (1.6 eV off, no better than no change), and oxynitrides, the interface's own dipole and the other properties are unchecked.", "properties": {"barrier for holes": {"bar": "missed, with an error in a change of 0.63 eV, where 0.5 was allowed and predicting no change gives 1.03", "least_change_taken_as_resolved": "0.65 eV"}}, "failed": {"barrier for electrons": "an error in a change of 1.63 eV, against a bar of 0.50 and 1.60 for predicting no change"}}, "known_limit": "Against 12 measured cases on GaN and SiC, ten of this method's conduction edges were within about 0.8 eV, as often high as low. MgO's was about 3 eV too low, and that of an oxide of Al and Ti 1.5 eV too high. So a change in the barrier for electrons between insulators was no better than predicting none.", "caveats": ["By our own rule, a cell is partly crystallised if its cations' strongest Bragg peak is over half a perfect crystal's. Glassy ones have 0.15 to 0.4 of it, and some lie between.", "The hybrid's gaps of these glasses can miss those of real films by about 2 eV either way. Silica's is 9.9 eV against a measured 8.9 (Afanas'ev and Stesmans, 2000), and MgO's barriers on GaN are 2.3 eV for holes and 0.1 for electrons, against a measured 1.2 and 2.8 (Supardan and colleagues, 2019)."], "quench_ps": 13.8, "partly_crystallised": false, "density_g_cm3": 4.189, "optical_permittivity_zz": 3.146, "gap_ev": {"r2scan": 2.62, "hse06": 3.549, "dielectric_dependent_pbe0": 4.834, "dielectric_dependent_pbe0_with_vibrations": 4.636}, "cations": {"Si": {"anions_around": 4.0, "median_bond_angstrom": 1.645}, "Sr": {"anions_around": 5.523, "median_bond_angstrom": 2.531}}, "largest_force_left_ev_angstrom": 0.036, "structure_from_learned_potential": {"lattice_angstrom": [[12.454, 0.0, 0.0], [0.0, 12.454, 0.0], [0.0, 0.0, 12.454]], "sites_fractional": [["O", 0.5856, 0.3857, 0.0757], ["O", 0.3485, 0.2472, 0.3701], ["O", 0.265, 0.9426, 0.162], ["Sr", 0.6457, 0.0523, 0.1882], ["O", 0.105, 0.0868, 0.4058], ["O", 0.0581, 0.348, 0.6587], ["Si", 0.8537, 0.8868, 0.328], ["Sr", 0.136, 0.7094, 0.7527], ["Sr", 0.7446, 0.0636, 0.5408], ["Sr", 0.6038, 0.8442, 0.401], ["O", 0.9308, 0.86, 0.4315], ["O", 0.3284, 0.7972, 0.6467], ["Sr", 0.3919, 0.9894, 0.0188], ["Si", 0.3012, 0.7745, 0.5195], ["O", 0.2102, 0.8609, 0.4781], ["Sr", 0.6527, 0.5033, 0.6257], ["O", 0.5338, 0.1446, 0.7568], ["Sr", 0.1992, 0.5229, 0.9503], ["O", 0.0037, 0.5651, 0.3655], ["Sr", 0.8138, 0.1835, 0.9532], ["Sr", 0.3626, 0.0304, 0.7358], ["Sr", 0.4383, 0.5227, 0.1074], ["Sr", 0.6741, 0.7086, 0.1461], ["O", 0.9858, 0.7136, 0.6335], ["O", 0.9843, 0.1638, 0.873], ["Sr", 0.9311, 0.5385, 0.6763], ["O", 0.2811, 0.5757, 0.7796], ["O", 0.6553, 0.0824, 0.9936], ["Sr", 0.4551, 0.2961, 0.5383], ["O", 0.9121, 0.3225, 0.2798], ["Sr", 0.3771, 0.7877, 0.242], ["O", 0.7723, 0.9869, 0.3518], ["Sr", 0.3637, 0.0645, 0.2806], ["O", 0.6965, 0.6608, 0.9593], ["Sr", 0.2021, 0.2553, 0.7992], ["O", 0.0639, 0.5929, 0.0919], ["O", 0.6328, 0.9173, 0.5792], ["Sr", 0.7545, 0.3922, 0.1848], ["Si", 0.6789, 0.6698, 0.8299], ["Sr", 0.0628, 0.7181, 0.4639], ["Si", 0.6304, 0.2289, 0.7275], ["Sr", 0.372, 0.7404, 0.8596], ["Sr", 0.9325, 0.1727, 0.6843], ["Sr", 0.0591, 0.9692, 0.5592], ["O", 0.1856, 0.8358, 0.887], ["Sr", 0.9308, 0.1369, 0.3253], ["O", 0.3172, 0.2976, 0.6588], ["O", 0.6741, 0.2117, 0.2805], ["Sr", 0.7398, 0.3078, 0.4378], ["Sr", 0.9871, 0.3873, 0.4507], ["Sr", 0.816, 0.8125, 0.6232], ["Sr", 0.6809, 0.4558, 0.9291], ["O", 0.6051, 0.3429, 0.7904], ["O", 0.4335, 0.159, 0.1305], ["O", 0.5168, 0.657, 0.2303], ["O", 0.6451, 0.6685, 0.5127], ["O", 0.0305, 0.5583, 0.8428], ["O", 0.1976, 0.3329, 0.2263], ["O", 0.6925, 0.7881, 0.7799], ["O", 0.1552, 0.744, 0.266], ["O", 0.4139, 0.7768, 0.4497], ["O", 0.8866, 0.9867, 0.6505], ["O", 0.8479, 0.385, 0.9928], ["O", 0.2871, 0.1109, 0.9064], ["O", 0.362, 0.4466, 0.2918], ["Sr", 0.1898, 0.5665, 0.3024], ["Sr", 0.9607, 0.6881, 0.2231], ["O", 0.4616, 0.9127, 0.8486], ["Sr", 0.7755, 0.5859, 0.3879], ["Sr", 0.5305, 0.7699, 0.6421], ["Sr", 0.8998, 0.5928, 0.9783], ["O", 0.3664, 0.3849, 0.9582], ["Sr", 0.1232, 0.9297, 0.2961], ["Sr", 0.0243, 0.3999, 0.1437], ["O", 0.1579, 0.085, 0.6863], ["O", 0.7784, 0.7809, 0.3016], ["O", 0.7671, 0.5826, 0.7802], ["O", 0.8113, 0.5794, 0.1652], ["O", 0.3307, 0.6718, 0.0447], ["O", 0.6343, 0.4469, 0.3521], ["O", 0.822, 0.4649, 0.5323], ["Sr", 0.5119, 0.2334, 0.9629], ["Sr", 0.5186, 0.3088, 0.2454], ["O", 0.8901, 0.1985, 0.496], ["O", 0.6354, 0.2498, 0.5973], ["Sr", 0.2636, 0.2506, 0.0587], ["O", 0.4597, 0.477, 0.5816], ["Sr", 0.2543, 0.4856, 0.6038], ["O", 0.7453, 0.179, 0.767], ["Sr", 0.9869, 0.363, 0.8586], ["Sr", 0.112, 0.0165, 0.8656], ["Sr", 0.6399, 0.981, 0.8223], ["Si", 0.2768, 0.3502, 0.3284], ["O", 0.1225, 0.3486, 0.9791], ["O", 0.2473, 0.6531, 0.5], ["O", 0.5061, 0.9353, 0.2521], ["O", 0.2028, 0.3932, 0.429], ["Sr", 0.1728, 0.7723, 0.0695], ["Sr", 0.1765, 0.2155, 0.5345], ["O", 0.9346, 0.9115, 0.2276], ["Sr", 0.4298, 0.4536, 0.784], ["Sr", 0.4922, 0.5719, 0.4076], ["O", 0.5595, 0.6194, 0.798]]}, "structure_after_r2scan": {"lattice_angstrom": [[12.417, -0.022, 0.137], [-0.022, 12.517, -0.055], [0.137, -0.055, 12.397]], "sites_fractional": [["O", 0.5859, 0.3829, 0.0754], ["O", 0.3422, 0.2535, 0.3706], ["O", 0.2657, 0.9372, 0.164], ["Sr", 0.6439, 0.0516, 0.1952], ["O", 0.1106, 0.0862, 0.4047], ["O", 0.0582, 0.346, 0.6545], ["Si", 0.8572, 0.8886, 0.3224], ["Sr", 0.144, 0.7094, 0.7451], ["Sr", 0.7425, 0.0667, 0.5434], ["Sr", 0.6048, 0.845, 0.4054], ["O", 0.942, 0.8548, 0.4166], ["O", 0.335, 0.8298, 0.6525], ["Sr", 0.3927, 0.9925, 0.0234], ["Si", 0.3056, 0.7854, 0.5314], ["O", 0.2239, 0.8648, 0.4673], ["Sr", 0.6535, 0.5049, 0.6253], ["O", 0.5326, 0.1425, 0.7611], ["Sr", 0.1992, 0.5208, 0.9471], ["O", 0.0006, 0.564, 0.3587], ["Sr", 0.8113, 0.1824, 0.9515], ["Sr", 0.3643, 0.0168, 0.7383], ["Sr", 0.4407, 0.5241, 0.1066], ["Sr", 0.6734, 0.7111, 0.1462], ["O", 0.9893, 0.7191, 0.63], ["O", 0.9831, 0.1614, 0.8717], ["Sr", 0.9331, 0.5442, 0.6725], ["O", 0.2879, 0.5785, 0.7811], ["O", 0.6525, 0.081, 0.9978], ["Sr", 0.4566, 0.2954, 0.5359], ["O", 0.9047, 0.3181, 0.2775], ["Sr", 0.371, 0.7907, 0.2597], ["O", 0.7788, 0.9884, 0.3563], ["Sr", 0.3541, 0.0673, 0.2865], ["O", 0.6963, 0.6598, 0.9604], ["Sr", 0.2051, 0.2475, 0.8003], ["O", 0.0632, 0.5863, 0.0936], ["O", 0.6342, 0.9171, 0.5843], ["Sr", 0.7485, 0.3948, 0.186], ["Si", 0.6811, 0.6688, 0.8303], ["Sr", 0.0746, 0.7117, 0.4579], ["Si", 0.6293, 0.2263, 0.7281], ["Sr", 0.3753, 0.7373, 0.8666], ["Sr", 0.9363, 0.1684, 0.6811], ["Sr", 0.0672, 0.9646, 0.5579], ["O", 0.1866, 0.8339, 0.8873], ["Sr", 0.9354, 0.1354, 0.3285], ["O", 0.3175, 0.3034, 0.6596], ["O", 0.661, 0.2103, 0.2886], ["Sr", 0.7395, 0.3079, 0.4359], ["Sr", 0.9867, 0.3873, 0.4475], ["Sr", 0.8183, 0.8141, 0.6176], ["Sr", 0.6824, 0.4545, 0.9279], ["O", 0.6063, 0.3403, 0.7926], ["O", 0.4258, 0.161, 0.1326], ["O", 0.5126, 0.6623, 0.2306], ["O", 0.649, 0.6697, 0.5136], ["O", 0.032, 0.5568, 0.8383], ["O", 0.1912, 0.3371, 0.227], ["O", 0.6974, 0.7861, 0.7803], ["O", 0.1558, 0.7387, 0.2663], ["O", 0.4184, 0.7661, 0.4613], ["O", 0.8897, 0.9872, 0.6403], ["O", 0.8494, 0.3843, 0.9915], ["O", 0.2841, 0.1066, 0.9099], ["O", 0.3579, 0.4499, 0.2871], ["Sr", 0.1756, 0.5558, 0.2596], ["Sr", 0.9563, 0.6891, 0.2234], ["O", 0.4651, 0.9086, 0.8569], ["Sr", 0.7776, 0.5857, 0.387], ["Sr", 0.5333, 0.7691, 0.6471], ["Sr", 0.8999, 0.5921, 0.9756], ["O", 0.3668, 0.3841, 0.9595], ["Sr", 0.1193, 0.9261, 0.2954], ["Sr", 0.0121, 0.3916, 0.1336], ["O", 0.1576, 0.0847, 0.6856], ["O", 0.7785, 0.7849, 0.2981], ["O", 0.7697, 0.5806, 0.7804], ["O", 0.8097, 0.5796, 0.1634], ["O", 0.3228, 0.6611, 0.0443], ["O", 0.6359, 0.4493, 0.3506], ["O", 0.8227, 0.4671, 0.5305], ["Sr", 0.5114, 0.2317, 0.9634], ["Sr", 0.5116, 0.3078, 0.2446], ["O", 0.8895, 0.2026, 0.4958], ["O", 0.6337, 0.2474, 0.5976], ["Sr", 0.2614, 0.2519, 0.0591], ["O", 0.4621, 0.4759, 0.5795], ["Sr", 0.2563, 0.4866, 0.6041], ["O", 0.7447, 0.1755, 0.7641], ["Sr", 0.9885, 0.3623, 0.85], ["Sr", 0.1113, 0.0141, 0.8673], ["Sr", 0.6409, 0.9792, 0.8233], ["Si", 0.2717, 0.3559, 0.3284], ["O", 0.1214, 0.3457, 0.9733], ["O", 0.2407, 0.6706, 0.5449], ["O", 0.5004, 0.9409, 0.2677], ["O", 0.1979, 0.4007, 0.4296], ["Sr", 0.1751, 0.774, 0.0696], ["Sr", 0.1774, 0.2195, 0.5349], ["O", 0.9341, 0.9165, 0.217], ["Sr", 0.4303, 0.45, 0.7828], ["Sr", 0.4935, 0.5728, 0.4074], ["O", 0.5617, 0.6188, 0.7983]]}, "run_times": ["r²SCAN and HSE06 on the channel's crystal in our DFT code (4 atoms): 11 s on 16 vCPUs (Intel Xeon).", "melt and quench of the insulator on the channel with PET-MAD, 10 runs (284 atoms): 746 to 1,723 s each on 16 vCPUs (AMD EPYC, Intel Xeon).", "r²SCAN relaxation of the stack in our DFT code, 10 runs (374 atoms): 569 to 1,271 s each on 16 vCPUs (AMD EPYC, Intel Xeon).", "melt, quench and vibrations of the glass with PET-MAD, on its energy's gradient, 6 runs (103 atoms): 3,104 to 3,856 s each on 4 vCPUs (AMD EPYC).", "r²SCAN relaxation of the glass in our DFT code, 6 runs (103 atoms): 113 to 494 s each on 16 vCPUs (AMD EPYC).", "levels of the glass in our DFT code, once with HSE06 and twice with dielectric-dependent PBE0, 6 runs (103 atoms): 228 to 914 s each on 16 vCPUs (AMD EPYC, Intel Xeon)."]}